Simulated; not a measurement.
{"formula": "InSe2", "space_group": "C2/m", "property": "relaxed structure and formation energy", "method": {"name": "r²SCAN+rVV10", "program": "dft", "known_error": "On layered crystals in our tests, it missed measured formation enthalpies by 0.08 eV per atom and volumes by 1.9% on average. Its competing phases and elements may have used any of our builds. Put on one zero, their energies agreed within 0.13 meV per atom in nine of ten, but about one magnetic run in fifty ended in another state."}, "notes": ["A learned potential took the relaxation's first steps, and DFT finished it. No distortion of lower symmetry was looked for, except any that an order of spins or orbitals brings, so the crystal may be unstable against one.", "The hull is built from a list of measured and predicted phases of these elements, in the same method. Most of those were relaxed by a learned potential and then loosely by DFT, which in a few left the potential's cell as it was.", "A label such as Se1 counts that element's sites, in the structure's order.", "The formation energy is relative to fcc In and trigonal Se."], "caution": "Some of these results are doubtful; see the notes after them.", "structure": {"cell": {"a": 7.285, "b": 3.909, "c": 11.072, "beta": 96.51}, "sites": [["In", "4i", 0.0213, 0, 0.2512], ["Se", "4i", 0.3174, 0, 0.866], ["Se", "4i", 0.4055, 0, 0.4062]], "relaxed_in": "r²SCAN+rVV10", "before_relaxation": {"source": "a calculated one from the Alexandria database", "space_group": "C2/m", "cell": {"a": 7.429, "b": 3.968, "c": 11.644, "beta": 96.15}, "sites": [["In", "4i", 0.0224, 0, 0.2608], ["Se", "4i", 0.3141, 0, 0.851], ["Se", "4i", 0.4073, 0, 0.4098]]}}, "values": {"formation_energy_eV_per_atom": -0.512, "energy_above_hull_meV_per_atom": 49, "cohesive_energy_eV_per_atom": 3.2, "band_gap_eV": 0.49, "gap_is_direct": false, "least_direct_gap_eV": 0.79, "density_g_per_cm3": 5.78, "volume_Å3_per_atom": 26.11, "magnetic_order": "none", "dimensions_of_bonding": 2, "is_polar": false, "nearest_neighbours_Å": {"Se–Se": 2.36, "In–Se": 2.65}, "neighbours": {"In": "6 Se at 2.65 to 3.11 Å", "Se1": "3 In (1 at 2.65 and 2 at 2.69 Å)", "Se2": "1 Se at 2.36 Å and 3 In (2 at 2.79 and 1 at 3.11 Å)"}, "shortest_distances_of_other_pairs_Å": {"In–In": 3.91}, "lowest_mixture_of_other_formulas": [{"formula": "In2Se3", "space_group": "I4_1/amd", "share_of_atoms": 0.833, "formation_energy_eV_per_atom": -0.674, "structure_is_by_analogy": true}, {"formula": "Se", "share_of_atoms": 0.167}], "energy_above_that_mixture_meV_per_atom": 49}, "notes_on_the_results": {"notes": ["With a gap as narrow as this crystal's, r²SCAN+rVV10 can put the wrong valley lowest, as it does in Ge.", "Through its 6 Se, In shares edges with 6 In.", "The strongest bonds, judged by their lengths, form layers, and the shortest contact between those is Se–Se at 3.75 Å.", "Another structure of this formula, one from the Materials Project in space group P4/nmm, lies 216 meV per atom above the crystal.", "No moments survive from a start with parallel spins.", "The band gap is indirect, from the zone-boundary point k = (1, 0, 0) to the zone-boundary point k = (0, 0, 0.5). The least direct gap lies at the zone-boundary point k = (1, 0, 0). Here k is in the reciprocal axes of the conventional cell.", "In r²SCAN+rVV10, a gap as narrow as this crystal's is often half the real one, or less."]}, "run_times": {"relaxation_and_ground_state": ["The learned potential PET-MAD, first guess at the structure, which DFT may not use (6 atoms): 15 s on 4 vCPUs (Intel Xeon).", "r²SCAN+rVV10 single point (6 atoms, 54 k-points, spin-polarised): 17 s on 4 vCPUs (Intel Xeon).", "r²SCAN+rVV10 relaxation, 2 runs (6 atoms): 5 s (288 k-points, 2 steps) and 8 s (120 k-points, 9 steps) on 16 vCPUs (AMD EPYC).", "r²SCAN+rVV10 single point with band energies (6 atoms, 192 k-points, bands at 234 k-points): 8 s on 16 vCPUs (AMD EPYC).", "r²SCAN+rVV10 single point with band energies, 2 runs (6 atoms, 192 k-points): 13 s (bands at 22 k-points) and 22 s (bands at 33 k-points) on 4 vCPUs.", "Together these used 10 vCPU-minutes."]}}